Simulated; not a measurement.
{"conductor": "Cu (fcc)", "boundary": "Σ49 (9-14)[11-2] symmetric tilt boundary", "disorientation_deg": 43.6, "series": ["The resistance of grain boundaries in Cu (fcc): symmetric tilt about [11-2]", "The resistance of the Σ49 (9-14)[11-2] symmetric tilt boundary in cubic conductors"], "method": "Landauer transmission at zero bias between two semi-infinite perfect crystals, from plane-wave PAW DFT in our DFT code, in r²SCAN, PBEsol and LAK (the meta-GGA of Lebeda, Aschebrock and Kümmel), all on one structure. The junction's potential comes from a slab of 266 atoms, with about 15 Å or more of each crystal, k-points that span 38 Å or more, a Gaussian smearing of 0.1 eV and no search for lower electronic states. Each crystal's potential comes from a bulk run of its own. The plane waves fade out smoothly around 450 eV in r²SCAN, 360 eV in PBEsol and 570 eV in LAK. The conductance per area, G, is averaged over the electrons' energies at 300 K, with the atoms at rest, and is summed over 646 inequivalent k-points in r²SCAN, which the program refined. With G₁ and G₂ the perfect crystals' ballistic conductances, the specific resistance is 1/G − (1/G₁ + 1/G₂)/2, a formula that takes the arriving electrons' directions to be randomised. 1 fΩ m² is 10⁻¹⁵ Ω m². In r²SCAN, PBEsol and LAK we left out the program's second self-consistent run, at 300 K and on refined k-points.", "structure_found_by": "The clean boundary is flat, ordered and at 0 K. 895 trials on interatomic potentials, ranked by the learned potential PET-MAD, proposed its forms. r²SCAN relaxed the best in a periodic bicrystal, whose boundaries are about 12 Å apart, and this is the lowest that ended soundly, or the simplest that ties with it. It was then set between two perfect crystals at r²SCAN's lattice, which were held at the offset of that bicrystal's grains, and r²SCAN relaxed the 18 Å between them again, in a slab with about 7 Å or more of each.", "tests": "On 15 ordered grain boundaries in 11 conductors, 25 Å of each crystal in the slab changed the resistance by at most 0.5%. Relaxing a region about 10 Å thicker around each of those boundaries changed its resistance by at most 2%. As a second code, SIESTA with TBtrans repeated 200 of our smaller ordered boundaries in PBEsol, on the same structures and by the same formula. Of those, 95 had a guest, and 183 were drawn at random. It gave no result on 2 more. Our DFT code's whole resistance differed from SIESTA's by a median 1.3%, and by at most 20%.", "lab_check": "This method missed its lab check. As a share of what measured polycrystals show for each boundary crossed, which is itself uncertain by up to twofold, the median resistance of clean coincidence boundaries was about 90% in Al, 20% in Cu and 20% in Ni. Against less certain measurements it was about 50% in Au and 80% in Mo. Aluminium's coherent twin resisted 9 times as much as in its one measurement, in each of two programs. Earlier studies by this method missed too, as real boundaries in bulk metals resisted more than the calculated ones.", "results": {"r²SCAN": {"specific_resistance_fOhm_m2": 0.153, "conductance_per_fOhm_m2": 0.9786, "perfect_crystal's_ballistic_conductance_per_fOhm_m2": 1.15, "percent_of_channels_reflected": 15.0, "program's_estimate_of_the_k_sum's_error_in_the_conductance_percent": 0.5}, "PBEsol": {"specific_resistance_fOhm_m2": 0.151, "conductance_per_fOhm_m2": 0.9822, "perfect_crystal's_ballistic_conductance_per_fOhm_m2": 1.15, "percent_of_channels_reflected": 14.8, "program's_estimate_of_the_k_sum's_error_in_the_conductance_percent": 0.4}, "LAK": {"specific_resistance_fOhm_m2": 0.157, "conductance_per_fOhm_m2": 0.9721, "perfect_crystal's_ballistic_conductance_per_fOhm_m2": 1.15, "percent_of_channels_reflected": 15.3, "program's_estimate_of_the_k_sum's_error_in_the_conductance_percent": 0.4}}, "range_across_methods_as_percent_of_their_mean": 4.1, "resistivity_that_one_such_boundary_across_a_line_every_10_nm_would_add_uOhm_cm": {"r²SCAN": 1.53, "PBEsol": 1.51, "LAK": 1.57}, "the_boundary": {"about": "In r²SCAN, for the clean boundary in the periodic bicrystal. A bond joins atoms within 3.05 Å. An atom is disturbed if its neighbours lie, as a root mean square, over a tenth of the shortest bond from their places in either grain.", "lattice_constants_A": [3.576, 3.576, 3.576], "energy_J_m2": 1.033, "excess_volume_A3_per_A2": 0.3, "repeat's_area_A2": 63.3, "the_boundary's_plane_is": "a mirror", "disturbed_atoms_per_nm2": 34.8, "net_bonds_missing_per_nm2": 12.6, "shortest_distances_A": {"bicrystal": {"Cu–Cu": 2.24}, "bulk": {"Cu–Cu": 2.53}}}, "its_electrons": {"method": "r²SCAN", "percent_reflected_at_0.15_eV_below_the_Fermi_level_at_it_and_0.15_eV_above": [14, 15, 16], "least_and_most_Bader_charge_e": {"between_the_crystals": {"Cu": [-0.14, 0.12]}, "in_the_lower_crystal": {"Cu": 0.0}}}, "structure": {"repeat_in_the_plane_A": [[4.3793, 0.0, 0.0], [-1.4598, 14.4508, 0.0]], "lower_crystal": {"fills_the_heights_below_A": 3.04, "vectors_A": [[-4.3793, 0.0, 0.0], [1.4598, -14.4508, 0.0], [0.7299, 5.6034, 0.1806]], "atoms_A": [["Cu", 3.284, 4.424, 6.02]]}, "atoms_between_A": [["Cu", 0.371, 1.48, 3.127], ["Cu", 1.092, 7.072, 3.307], ["Cu", 1.827, 12.683, 3.485], ["Cu", -0.363, 3.837, 3.671], ["Cu", 0.36, 9.426, 3.845], ["Cu", 2.56, 0.601, 4.033], ["Cu", 3.28, 6.188, 4.213], ["Cu", -0.364, 11.79, 4.384], ["Cu", 1.831, 2.961, 4.586], ["Cu", 2.547, 8.538, 4.752], ["Cu", -1.089, 14.165, 4.926], ["Cu", 1.091, 5.311, 5.124], ["Cu", 1.815, 10.9, 5.281], ["Cu", 4.028, 2.082, 5.473], ["Cu", 0.357, 7.65, 5.662], ["Cu", 1.093, 13.275, 5.821], ["Cu", 3.288, 4.441, 6.027], ["Cu", -0.377, 10.001, 6.184], ["Cu", 1.833, 1.195, 6.383], ["Cu", 2.553, 6.772, 6.57], ["Cu", -1.104, 12.371, 6.694], ["Cu", 1.103, 3.575, 6.951], ["Cu", 1.817, 9.123, 7.089], ["Cu", 4.017, 0.302, 7.255], ["Cu", 0.362, 5.898, 7.513], ["Cu", 1.064, 11.486, 7.606], ["Cu", 3.301, 2.695, 7.805], ["Cu", -0.354, 8.243, 8.025], ["Cu", 0.358, 13.844, 8.164], ["Cu", 2.567, 5.035, 8.422], ["Cu", 3.258, 10.592, 8.517], ["Cu", 1.078, 1.797, 8.698], ["Cu", 1.859, 7.369, 8.902], ["Cu", 2.554, 12.924, 8.978], ["Cu", 1.098, 9.77, 9.425], ["Cu", 0.387, 4.178, 9.396], ["Cu", 3.252, 0.914, 9.559], ["Cu", -0.358, 6.484, 9.912], ["Cu", 0.284, 12.004, 9.981], ["Cu", 2.581, 3.224, 10.113], ["Cu", 3.323, 8.926, 10.378], ["Cu", 1.066, 0.03, 10.478], ["Cu", 1.861, 5.687, 10.863], ["Cu", 2.475, 11.155, 10.976], ["Cu", 0.282, 2.289, 11.025], ["Cu", 1.134, 8.057, 11.087], ["Cu", 1.785, 13.55, 11.103], ["Cu", -0.39, 4.826, 12.221], ["Cu", 0.289, 10.255, 12.221], ["Cu", 2.519, 1.332, 12.221], ["Cu", 3.343, 7.274, 12.221], ["Cu", -0.391, 12.738, 12.221], ["Cu", 1.778, 3.722, 12.221], ["Cu", 1.785, 13.55, 13.339], ["Cu", 1.134, 8.057, 13.355], ["Cu", 0.282, 2.289, 13.417], ["Cu", 2.475, 11.155, 13.467], ["Cu", 1.861, 5.687, 13.579], ["Cu", 1.066, 0.03, 13.965], ["Cu", 3.323, 8.926, 14.064], ["Cu", 2.581, 3.224, 14.33], ["Cu", 0.284, 12.004, 14.461], ["Cu", -0.358, 6.484, 14.53], ["Cu", 3.252, 0.914, 14.884], ["Cu", 0.387, 4.178, 15.047], ["Cu", 1.098, 9.77, 15.018], ["Cu", 2.554, 12.924, 15.465], ["Cu", 1.859, 7.369, 15.54], ["Cu", 1.078, 1.797, 15.745], ["Cu", 3.258, 10.592, 15.926], ["Cu", 2.567, 5.035, 16.02], ["Cu", 0.358, 13.844, 16.278], ["Cu", -0.354, 8.243, 16.417], ["Cu", 3.301, 2.695, 16.637], ["Cu", 1.064, 11.486, 16.837], ["Cu", 0.362, 5.898, 16.929], ["Cu", 4.017, 0.302, 17.187], ["Cu", 1.817, 9.123, 17.354], ["Cu", 1.103, 3.575, 17.492], ["Cu", -1.104, 12.371, 17.748], ["Cu", 2.553, 6.772, 17.873], ["Cu", 1.833, 1.195, 18.059], ["Cu", -0.377, 10.001, 18.258], ["Cu", 3.288, 4.441, 18.415], ["Cu", 1.093, 13.275, 18.621], ["Cu", 0.357, 7.65, 18.781], ["Cu", 4.028, 2.082, 18.969], ["Cu", 1.815, 10.9, 19.162], ["Cu", 1.091, 5.311, 19.318], ["Cu", -1.089, 14.165, 19.517], ["Cu", 2.547, 8.538, 19.69], ["Cu", 1.831, 2.961, 19.857], ["Cu", -0.364, 11.79, 20.059], ["Cu", 3.28, 6.188, 20.23], ["Cu", 2.56, 0.601, 20.409], ["Cu", 0.36, 9.426, 20.598], ["Cu", -0.363, 3.837, 20.772], ["Cu", 1.827, 12.683, 20.957], ["Cu", 1.092, 7.072, 21.135], ["Cu", 0.371, 1.48, 21.315]], "upper_crystal": {"fills_the_heights_above_A": 21.402, "vectors_A": [[4.3793, 0.0, 0.0], [-1.4598, 14.4508, 0.0], [-0.7299, -5.6034, 0.1806]], "atoms_A": [["Cu", -0.365, 10.027, 18.242]]}}, "run_times": ["r²SCAN relaxation between two leads, in our DFT code (178 atoms): 17 s on one H200.", "r²SCAN transmission in our DFT code (266 atoms): 3,457 s on 32 vCPUs (AMD EPYC).", "PBEsol transmission in our DFT code (266 atoms): 6,789 s on 32 vCPUs (AMD EPYC 9755).", "LAK transmission in our DFT code, in which at least one calculation stopped for want of memory (266 atoms): 1,324 s on 32 vCPUs (Intel Xeon).", "LAK transmission in our DFT code (266 atoms): 374 s on one H100."]}